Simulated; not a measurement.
{"formula": "Tb3CuSiS7", "space_group": "P6_3", "property": "relaxed structure and formation energy", "method": {"name": "r²SCAN", "program": "our DFT code", "known_error": "On compounds of trivalent lanthanides with 4f in the core in our tests, it missed measured volumes by 1.5% and five formation enthalpies by 0.1 eV per atom on average. Its competing phases and elements may have used any of our builds. Put on one zero, their energies agreed within 0.13 meV per atom in nine of ten, but about one magnetic run in fifty ended in another state."}, "notes": ["A learned potential took the relaxation's first steps, and DFT finished it. No distortion of lower symmetry was looked for, except any that an order of spins or orbitals brings, so the crystal may be unstable against one.", "The hull is built from a list of measured and predicted phases of these elements, in the same method. Most of those were relaxed by a learned potential and then loosely by DFT, which in a few left the potential's cell as it was.", "A label such as S1 counts that element's sites, in the structure's order.", "Our list of phases has no other structure of this formula, so none was compared.", "Tb is calculated as trivalent, with its 4f electrons held in the core, so their moment and levels are left out. Its PAW file is pslibrary's, regenerated with an added f projector that was set by agreement with VASP.", "Holding 4f in the core leaves false steps in formation energy from one lanthanide to the next. The energy above the hull mostly cancels these steps. A frozen 4f shell overstates the lanthanides' contraction. In our r²SCAN tests against measured cells, insulators' volumes were typically 2% too large with Pr or Nd and 1 to 2% too small with Dy to Tm, against 0.5% too large with Y, La or Lu.", "r²SCAN puts Cu's and Ag's filled d levels too high, so such a compound's gap is typically 0.6 to 1.1 eV too narrow, and can close."], "structure": {"cell": {"a": 9.91, "c": 5.696}, "sites": [["Tb", "6c", 0.128, 0.3572, 0], ["Cu", "2a", 0, 0, 0.4608], ["Si", "2b", "1/3", "2/3", 0.589], ["S", "2b", "1/3", "2/3", 0.2205], ["S", "6c", 0.0928, 0.256, 0.4751], ["S", "6c", 0.1076, 0.5842, 0.7367]], "relaxed_in": "r²SCAN", "before_relaxation": {"source": "a calculated one from the Materials Project", "space_group": "P6_3", "cell": {"a": 9.945, "c": 5.706}, "sites": [["Tb", "6c", 0.1253, 0.3564, 0], ["Cu", "2a", 0, 0, 0.4524], ["Si", "2b", "1/3", "2/3", 0.5885], ["S", "2b", "1/3", "2/3", 0.2186], ["S", "6c", 0.0913, 0.2568, 0.4753], ["S", "6c", 0.1079, 0.586, 0.7384]]}}, "values": {"formation_energy_eV_per_atom": -1.788, "energy_above_hull_meV_per_atom": 0, "band_gap_eV": 2.01, "gap_is_direct": false, "least_direct_gap_eV": 2.22, "density_g_per_cm3": 5.44, "volume_Å3_per_atom": 20.18, "magnetic_order_without_4f_moments": "none", "dimensions_of_bonding": 3, "is_polar": true, "nearest_neighbours_Å": {"Si–S": 2.1, "Cu–S": 2.23, "Tb–S": 2.77}, "neighbours": {"Tb": "8 S at 2.77 to 3.12 Å and 1 Cu at 3.11 Å", "Cu": "3 S at 2.23 Å, 2 Cu at 2.85 Å and 3 Tb at 3.11 Å [CuS₃ trigonal plane]", "Si": "4 S (1 at 2.10 and 3 at 2.13 Å) [SiS₄ tetrahedron, angles 105 to 113°]", "S1": "1 Si at 2.10 Å and 3 Tb at 2.98 Å", "S2": "1 Cu at 2.23 Å and 4 Tb at 2.77 to 3.12 Å", "S3": "1 Si at 2.13 Å and 3 Tb (1 at 2.79, 1 at 2.90 and 1 at 2.99 Å)"}, "shortest_distances_of_other_pairs_Å": {"Tb–Si": 3.58}, "lowest_mixture_of_other_formulas": [{"formula": "Tb2S3", "space_group": "Pnma", "share_of_atoms": 0.44, "formation_energy_eV_per_atom": -2.41, "structure_is_from": "the Materials Project"}, {"formula": "Tb4Si3S12", "space_group": "P2_1/c", "share_of_atoms": 0.352, "formation_energy_eV_per_atom": -1.645, "structure_is_from": "the Materials Project"}, {"formula": "Cu5Si2S7", "space_group": "C2", "share_of_atoms": 0.194, "formation_energy_eV_per_atom": -0.55, "structure_is_by_analogy": true}, {"formula": "Cu", "share_of_atoms": 0.014}], "energy_above_that_mixture_meV_per_atom": -42}, "measured": ["Measured: density 5.493 g/cm³ (hexagonal, calculated from X-ray cell)."], "notes_on_the_results": {"notes": ["Through its 8 S, Tb shares faces with 2 Tb, edges with 4 Tb, 1 Cu and 1 Si, and corners with 6 Tb, 2 Cu and 2 Si. Through its 3 S, Cu shares edges with 3 Tb, and corners with 6 Tb. Through its 4 S, Si shares edges with 3 Tb, and corners with 6 Tb.", "The formation energy is relative to hcp Tb (taken without spin, though weak 5d moments would lower that metal by about 20 meV per atom in r²SCAN with 4f frozen), fcc Cu, diamond Si and orthorhombic S₈.", "The Cu₅Si₂S₇ in the mixture lies 8 meV per atom below a measured form, which is in space group Cc (COD 2107232).", "The relaxed crystal is itself among the listed phases, one from the Materials Project, and the Materials Project or the COD lists a sample in its space group.", "No moments survive from a start with parallel spins.", "The band gap is indirect, from a point near k = (0, 0, 0.29) to K. The least direct gap lies at a point near k = (0.36, 0.23, 0). Here k is in the reciprocal axes of the conventional cell."]}, "run_times": {"relaxation_and_ground_state": ["The learned potential PET-OMat, first guess at the structure, which DFT may not use (24 atoms): 8 s on 4 vCPUs (AMD EPYC).", "Our DFT code, r²SCAN single point (24 atoms, 36 k-points, spin-polarised): 40 s on 4 vCPUs (AMD EPYC).", "Our DFT code, r²SCAN single point (24 atoms, 112 k-points): 13 s on 16 vCPUs (AMD EPYC).", "Our DFT code, r²SCAN relaxation (24 atoms, 36 k-points, 6 steps): 17 s on 16 vCPUs (AMD EPYC).", "Our DFT code, r²SCAN single point with band energies, 3 runs (24 atoms, 36 k-points): from 12 s (bands at 14 k-points) to 25 s (bands at 55 k-points) on 16 vCPUs (AMD EPYC), summing to 56 s.", "Together these used 26 vCPU-minutes."]}}